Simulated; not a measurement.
{"series": "Knocking atoms off a rearranged form of amorphous InGaZnO₄ with OH, then modified (added HCl: 4 in the cell, or 3.4 per nm²), along the normal", "what_changes": "the kicked atoms", "about": "These values are gathered from the members' own records, and the series may have further members that aren't given here. A pair of members is compared in the methods that have both. The methods disagree on it if two put it in opposite orders, each by more than any stated margin, and it's otherwise too close to tell if one is within that margin. Signs are counted likewise. A percentage is null where the mean size is within the margin. Agreement between methods doesn't show that they're right.", "quantities": [{"quantity": "the least kick that takes it off, in eV", "methods_and_checks": ["Molecular dynamics in r²SCAN in VASP, on few k-points, with each threshold found to within 3%. Where surfaces are compared, each has one site, chosen for its few bonds to the host, and beside a foreign atom if any is. It needn't be the easiest site. A group's atoms all get the same velocity, and the threshold for a recoil of just one of them could be quite different. A sample was searched again in other functionals. Three thresholds in r²SCAN were checked against electron-beam damage. A threshold's largest part is the energy to free an atom, which was checked by 24 elements' cohesive energies, without zero-point or spin–orbit terms. In r²SCAN those are a mean of 0.36 eV (6%) off, and the differences between elements 0.51 eV (25%), of which 94% have the right sign. The three thresholds meet the marks that were set beforehand, and those differences miss theirs, of 20%. Neither check has a surface of this sort, so it's unchecked."], "members": [{"member": "Cl from atom 89, with 1 bond to Zn", "note": "Its own record lists doubts.", "r²SCAN": 5.56}, {"member": "Ga from atom 103, with 5 bonds to Cl and O", "note": "GaCl₂O(OH)Zn leaves. Its own record lists doubts.", "r²SCAN": 16.8}, {"member": "GaCl from atom 103, with 5 bonds to Ga and O", "note": "GaCl₂OZn(OH) leaves. Its own record lists doubts.", "r²SCAN": 11.6}, {"member": "ZnCl from atom 99, with 2 bonds to O", "note": "ZnCl(OH) leaves. Its own record lists doubts.", "r²SCAN": 4.98}]}, {"quantity": "the frozen removal energy, in eV", "methods_and_checks": ["In VASP, on few k-points. The energy to take the kicked atoms far away with every atom frozen, theirs and the slab's, as single points on the r²SCAN structure. The slab and the free atoms are each neutral, and each the lowest that a few starting spins led to. The other methods start from r²SCAN's electronic states, and only rVV10 has long-range dispersion. Nothing relaxes, so it's more than a desorption energy. It can't be measured."], "members": [{"member": "Cl from atom 89, with 1 bond to Zn", "note": "Its own record lists doubts.", "r²SCAN": 4.54, "r²SCAN+rVV10": 4.63, "PBEsol": 4.54, "RPBE": 4.09, "HSE06": 4.6}, {"member": "Ga from atom 103, with 5 bonds to Cl and O", "note": "Its own record lists doubts.", "r²SCAN": 12.89, "r²SCAN+rVV10": 13.14, "PBEsol": 12.98, "RPBE": 11.02, "HSE06": 13.13}, {"member": "GaCl from atom 103, with 5 bonds to Ga and O", "note": "Its own record lists doubts.", "r²SCAN": 9.75, "r²SCAN+rVV10": 10.13, "PBEsol": 9.52, "RPBE": 7.44, "HSE06": 9.8}, {"member": "ZnCl from atom 99, with 2 bonds to O", "note": "Its own record lists doubts.", "r²SCAN": 6.15, "r²SCAN+rVV10": 6.41, "PBEsol": 5.96, "RPBE": 4.82, "HSE06": 6.26}], "agreement": {"margin": 0.1, "all methods": {"on_each_member's_sign": {"agree": 4, "disagree": 0}, "on_each_pair's_order": {"agree": 6, "disagree": 0}}, "r²SCAN+rVV10 against r²SCAN": {"on_each_member's_sign": {"agree": 4, "disagree": 0}, "on_each_pair's_order": {"agree": 6, "disagree": 0}, "mean_difference": 0.245, "mean_absolute_difference_as_percent_of_the_mean_size": 2.9, "mean_absolute_difference_in_changes_between_members_as_percent_of_their_mean_size": 3.1}, "PBEsol against r²SCAN": {"on_each_member's_sign": {"agree": 4, "disagree": 0}, "on_each_pair's_order": {"agree": 6, "disagree": 0}, "mean_difference": -0.0825, "mean_absolute_difference_as_percent_of_the_mean_size": 1.5, "mean_absolute_difference_in_changes_between_members_as_percent_of_their_mean_size": 4.0}, "RPBE against r²SCAN": {"on_each_member's_sign": {"agree": 4, "disagree": 0}, "on_each_pair's_order": {"agree": 6, "disagree": 0}, "mean_difference": -1.49, "mean_absolute_difference_as_percent_of_the_mean_size": 17.9, "mean_absolute_difference_in_changes_between_members_as_percent_of_their_mean_size": 21.4}, "HSE06 against r²SCAN": {"on_each_member's_sign": {"agree": 4, "disagree": 0}, "on_each_pair's_order": {"agree": 6, "disagree": 0}, "mean_difference": 0.115, "mean_absolute_difference_as_percent_of_the_mean_size": 1.4, "mean_absolute_difference_in_changes_between_members_as_percent_of_their_mean_size": 2.2}}}]}